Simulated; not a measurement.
{"formula": "MnNiZn2", "space_group": "I4/mmm", "property": "magnetocrystalline anisotropy and orbital moments", "method": {"name": "r²SCAN with spin–orbit coupling, in the projected form, by second variation, summed by tetrahedra", "program": "dft", "known_error": "On 20 ferromagnetic metals in our tests, given their measured structures and orders, it had the measured easy direction for 16 and the anisotropy constant within a factor of two for 10, but another order can reverse its sign. r²SCAN has no unique form for spins that can tilt. On 60 random magnets with small cells, in the DFT code but with smearing, older PAW data and coarser k-meshes, the spin–orbit part in its multicollinear form, which we trust less, differed from the projected form's by a median of 21%, and had the other sign for 6. In the projected form, second variation came within 10% of self-consistent runs for 56 of the 58 of those that had both."}, "notes": ["The anisotropy field is 2K/M, the magnetic hardness is √(K/μ₀M²), and the bound on the energy product is for a coercivity as large as that field.", "The anisotropy is for 0 K, and includes the dipolar energy. We haven't tested the orbital moments against measurements.", "The remaining notes are on the crystal's structure and ground state.", "r²SCAN can give a metal moments that are too large, or that the real one lacks, and can choose the wrong order."], "values": {"anisotropy_constant_MJ_per_m3": 0.28, "anisotropy_energy_meV_per_magnetic_atom": 0.089, "easy_axis": "c", "direction_is_clear_of_the_k_point_error": true, "anisotropy_field_T": 0.77, "magnetic_hardness_parameter": 0.65, "bound_on_the_energy_product_kJ_per_m3": 164, "spin_magnetisation_T": 0.91, "orbital_moments_μB": {"spins along c": {"Mn": 0.015, "Ni": 0.018}, "spins along a": {"Mn": 0.011, "Ni": 0.028}}}, "structure": {"cell": {"a": 3.755, "c": 7.237}, "sites": [["Mn", "2a", 0, 0, 0], ["Ni", "2b", 0, 0, 0.5], ["Zn", "4d", 0, 0.5, 0.25]], "relaxed_in": "r²SCAN", "starting_structure": "a calculated one from the Alexandria database"}, "ground_state": {"method": "r²SCAN", "program": "dft", "energy_above_hull_meV_per_atom": 11, "magnetic_order": "ferromagnetic"}, "notes_on_the_results": {"notes": ["Spin–orbit coupling is added to the collinear state by second variation. In r²SCAN the spin moments within atomic spheres are Mn 3.71, Ni 0.38, Zn −0.05 μB. The magnetic atoms are taken to be those of Mn.", "The easy axis is c. Spins at right angles to it, along a, cost 0.089 meV per magnetic atom more, so K = 0.279 MJ/m³, to within about 0.007 from the k-points and how they are summed.", "In meV per magnetic atom, the energy along a less that along c is made of +0.109 from spin–orbit coupling in second variation with smearing, +0.001 from removing the smearing and −0.021 from the dipolar fields between the atoms (without a sample's shape). Half the change in each element's spin–orbit energy is Mn +0.171, Ni −0.054, Zn −0.004. That splits what two elements cause together equally between them, and would add up to the first part if second order were exact.", "Orbital moments are means over a site's atoms, projected on orthogonalised (Löwdin) atomic orbitals, in second variation, and positive where parallel to the atom's spin.", "The dipolar part is summed over the spin density of the run without spin–orbit coupling. It leaves out each atom's field on itself, taking an atom to be all the points that lie nearest to it. With touching spheres as the atoms, it would be −0.018 meV per magnetic atom, in place of −0.021.", "In its projected form, r²SCAN sees the spin density only along the direction that is being tested, so a tilt of the spins away from that direction has no exchange field.", "The finest k-mesh has 6,912 points. The directions' energies are summed on it by tetrahedra, which have no smearing but converge more slowly with the k-mesh. The density, the spin and orbital moments and the elements' shares have a Gaussian smearing of 0.1 eV. The PAW data and the cutoff, of 528 eV, are the defaults of the DFT code."]}, "run_times": {"this_property": ["r²SCAN single point (4 atoms, 864 k-points, spin-polarised): 9 s on 4 vCPUs (Intel Xeon).", "NumPy and SciPy, dipolar sum over the spin density: 1 s on 4 vCPUs (Intel Xeon).", "r²SCAN single point with force-theorem magnetic anisotropy, continued from the converged state (4 atoms, 864 k-points, 6,912-point k-mesh for the non-self-consistent bands, spin-polarised): 56 s on 4 vCPUs (Intel Xeon).", "Together these used 4.4 vCPU-minutes."]}}